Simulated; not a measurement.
{"formula": "Ca4ZnAl", "space_group": "P4/mmm", "property": "magnetic moments under pressure", "method": {"name": "r²SCAN, from cells of slightly less and more volume with the shape and atoms relaxed, at 0 K", "program": "dft", "known_error": "In our tests of r²SCAN on three strongly magnetic metals, the net moment's fall with pressure was within 12% of the measured one in two of them, but three times too small in YFe₂, and in 29 crystals whose d ln m/d ln V was 1 or more, another meta-GGA found no magnetic order in half, and typically differed by a factor of two in the rest."}, "caution": "The crystal's structure or ground state is in some doubt; see the notes after the results.", "structure": {"cell": {"a": 3.7, "c": 13.479}, "sites": [["Ca", "2g", 0, 0, 0.3611], ["Ca", "2h", 0.5, 0.5, 0.1316], ["Zn", "1a", 0, 0, 0], ["Al", "1d", 0.5, 0.5, 0.5]], "relaxed_in": "r²SCAN", "starting_structure": "a calculated one from the Alexandria database"}, "values": {"log_moment_slope_with_log_volume": -7.67, "hydrostatic_bulk_modulus_GPa": 26.0}, "ground_state": {"method": "r²SCAN", "program": "dft", "energy_above_hull_meV_per_atom": 33, "magnetic_order": "ferromagnetic", "kind_of_order_is_decided_in_this_method": false}, "notes_on_the_results": {"notes": ["With 2% less and more volume (steps of 0.02 in ln V), and the shape and atoms relaxed, in the same magnetic order, the pressure changes by +0.54 and −0.50 GPa, which is a bulk modulus of 26.0 GPa. Each 1% of volume changes a by 0.29% and c by 0.42%.", "The integral of the spin density's size, which is 0.08 μB per atom, changes by +14.96% when squeezed and by −15.73% when stretched, so d ln m/d ln V is −7.67. The net moment changes by +0.055 and −0.061 μB per formula unit.", "The remaining notes are on the crystal's structure and ground state.", "The magnetic order is undecided, since the lowest states are too close to rank with confidence. DFT often gives a metal weak moments that the real one lacks, so this one's may not be real."]}, "run_times": {"this_property": ["r²SCAN relaxation in a fixed cell, 7 runs (6 atoms, 484 k-points, spin-polarised): from 13 s (1 step) to 33 s (3 steps) on 16 vCPUs (AMD EPYC), summing to 2.5 min."]}}